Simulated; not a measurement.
{"formula": "RuO2", "space_group": "P4_2/mnm", "property": "the optical frequencies, with the atoms that move in each", "method": {"name": "lattice dynamics at Γ, starting from the crystal as relaxed in optB86b-vdW", "program": "VASP 6.6.1", "run_in": "optB86b-vdW", "as_run": ["VASP calculated the vibrations at Γ from displacements in optB86b-vdW, for the relaxed crystal."], "in_general": "The harmonic frequencies at the zone centre of the primitive cell are calculated in the ground state's own method and magnetic order, for a metal or an insulator. They leave out the longitudinal shift, anharmonicity and the rest of the zone, so they can't show that a crystal is stable. Against 15 or more crystals' measurements, r²SCAN's and HSE06's highest frequency was typically 2 or 3% off, more if soft. Our DFT code gives the force constants, or VASP the forces on displaced atoms, from which our own scripts take them. The scripts impose the crystal's symmetry and the acoustic sum rule, and find the modes."}, "notes": ["VASP calculated the vibrations at Γ from displacements in optB86b-vdW, for the relaxed crystal."], "structure": {"cell": {"a": 4.49, "c": 3.116}, "sites": [["Ru", "2a", 0, 0, 0], ["O", "4f", 0.3059, 0.3059, 0]], "relaxed_in": "optB86b-vdW", "starting_structure": "a measured one from the Crystallography Open Database"}, "values": {"lowest_optical_vibration_at_Γ_in_cm⁻¹": 171, "highest_vibration_at_Γ_without_the_longitudinal_shift_in_cm⁻¹": 704}, "notes_on_the_results": {"notes": ["Optical vibrations at Γ in cm⁻¹, each with the element that has the largest share of its kinetic energy: 171 (100% O), 186 (92% Ru), 282 (×2, 97% Ru), 411 (100% O), 424 (×2, 83% O), 501 (×2, 100% O), 553 (76% O), 587 (92% O), 619 (100% O), 636 (×2, 90% O), 704 (100% O).", "Each element's frequency in cm⁻¹, if one of its atoms moved in every primitive cell, all in step, with the other atoms held, as a root mean square over sites and directions: Ru 267 and O 513. That leaves out the forces between an atom and its own copies, the nearest 3.1 Å away, so an atom that moved alone could be far faster. The root mean square of all the frequencies at Γ, with the three acoustic ones as zero, is 447 cm⁻¹."]}, "run_times": {"this_calculation": ["VASP, optB86b-vdW forces in one displaced cell for Γ phonons, 5 runs (6 atoms, 1,408 k-points): 92 s to 4.8 min each on 16 vCPUs, summing to 14 min."]}}